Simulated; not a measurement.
{"formula": "Ba3CaSi2O8", "space_group": "P-3m1", "property": "orbital make-up of the electronic states", "method": {"name": "r²SCAN, with Löwdin's projections of the states", "program": "our DFT code", "known_error": "In our tests on 61 crystals, our DFT code and VASP agreed within 0.05 eV on a centre and 1 point on a share nine times in ten, but another choice of orbitals often changes a share by 10 to 60% of itself, and typically moves a centre by 0.1 eV, or by 0.3 for an early metal's d and 0.7 for a metal's p."}, "notes": ["Our DFT code projects the states on free atoms' orbitals, made orthogonal by Löwdin's method, and our own script averages over energy, so counts and shares are approximate.", "A shell's centre is the mean energy of the middle 80% of its filled states, over all its element's atoms, and its marks are the means around their 10% and 90% points. Its count includes its share of the bonds, so a formally empty shell has one too.", "What a shell has below the lowest energy that is counted, as in the 2s bands of N, O and F, is left out, so its count can be short.", "Energies are from the valence-band top, and states are counted down to −12 eV, or −17 for Ba 5p. A shell may have gaps between its marks, so its centre is a mean and needn't be a level. Weight in a distant band can pull a mark far out, and the centre too.", "The shares of the highest filled and the lowest empty state are means over any states that are degenerate with them. Those within 0.3 eV can differ, since a flatter band nearby can outweigh that state.", "The rest of the states lies in shells that aren't named, such as most elements' outer s, or in no orbital, as between the atoms. Most metals' empty p shells aren't projected on, so their neighbours' counts and shares take in part of that weight.", "The empty d shells of Ba and Ca are projected on for the shares, and not for the counts.", "The d shells of Ba and Ca are wide enough to take in part of the neighbours' states, so their weight in the filled states can be too high.", "These states are calculated without spin–orbit coupling, which would split Ba 5p.", "The remaining notes are on the crystal's structure and ground state.", "The gap in r²SCAN is typically 20 to 30% too narrow, by our tests."], "values": {"filled_shells": {"Ba 5p": {"electrons_per_atom": 5.9, "centre_eV": -10.61, "lower_mark_eV": -10.9, "upper_mark_eV": -9.7}, "Si 3p": {"electrons_per_atom": 0.9, "centre_eV": -3.36, "lower_mark_eV": -5.2, "upper_mark_eV": -1.9}, "O 2p": {"electrons_per_atom": 5.3, "centre_eV": -1.89, "lower_mark_eV": -4.3, "upper_mark_eV": -0.4}}, "shares_within_0.3_eV_of_the_valence_band_top_percent": {"O 2p": 94, "Ba 5d": 3, "the rest": 2}, "shares_within_0.3_eV_of_the_conduction_band_bottom_percent": {"Ba 5d": 76, "Ca 3d": 8, "O 2p": 5, "Si 3p": 2, "the rest": 10}, "shares_of_the_highest_filled_state_percent": {"O 2p": 96, "Ba 5d": 2, "the rest": 2}, "shares_of_the_lowest_empty_state_percent": {"Ba 5d": 86, "O 2p": 5, "Ca 3d": 4, "the rest": 6}}, "structure": {"cell": {"a": 5.778, "c": 7.388}, "sites": [["Ba", "1a", 0, 0, 0], ["Ba", "2d", "1/3", "2/3", 0.3289], ["Ca", "1b", 0, 0, 0.5], ["Si", "2d", "1/3", "2/3", 0.7778], ["O", "2d", "1/3", "2/3", 0.9949], ["O", "6i", 0.1808, 0.8192, 0.6931]], "relaxed_in": "r²SCAN", "starting_structure": "a calculated one, made by putting other elements into a structure from the Materials Project or the Crystallography Open Database and relaxing it with the learned potential PET-OMat"}, "ground_state": {"method": "r²SCAN", "program": "our DFT code", "energy_above_hull_meV_per_atom": 0, "magnetic_order": "none"}, "notes_on_the_results": {"notes": ["The highest energy at which Ba 5p holds most of the states is −10.29 eV, and the next band begins 4.45 eV above that."]}, "run_times": {"this_property": ["Our DFT code, r²SCAN single point with density of states, 2 runs (14 atoms, 100 k-points, 968-point k-mesh for the density of states): 13 to 14 s each on 16 vCPUs (AMD EPYC).", "Of these, the runs added for the analysis of the shells (methods run: r²SCAN) used 3.5 vCPU-minutes.", "Of these, the runs added for the analysis of the band edges (methods run: r²SCAN) used 3.7 vCPU-minutes.", "A calculation may also rest on runs that weren't added for it."]}}